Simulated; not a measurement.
{"formula": "KCoVS3", "space_group": "P2_1/m", "property": "band gap", "method": {"name": "HSE06, without phonons or spin–orbit coupling", "program": "dft", "known_error": "In our tests on 44 magnetic insulators of 3d metals, HSE06 missed the measured gap, mostly an edge of absorption, by 0.7 eV on average, and was usually too wide."}, "notes": ["The least direct gap is taken within one spin.", "HSE06's band edges were sought on its k-mesh, at points where the ground state's bands lie at or near their edges, and where its own levels pointed to a narrower gap. So a place that symmetry doesn't fix is usually taken from those bands, and is only rough.", "HSE06 can open a false gap in a magnetic chalcogenide, pnictide or intermetallic compound of V, Cr, Fe, Co or Ni that is really a metal, or make a real gap far too wide: in one of our tests three times the measured one.", "Coordinates of k are in the reciprocal axes of the conventional cell.", "The remaining notes are on the crystal's structure and ground state.", "r²SCAN can give a metal moments that are too large, or that the real one lacks, and can choose the wrong order.", "r²SCAN puts the magnetic metals Cr, Fe and Co too low in energy beside many of their compounds, so this crystal's energy above the hull may be too high."], "caution": "The crystal's structure or ground state is in some doubt; see the notes after the results.", "structure": {"cell": {"a": 8.215, "b": 3.512, "c": 9.103, "beta": 114.49}, "sites": [["K", "2e", 0.2383, 0.25, 0.2557], ["Co", "2e", 0.0833, 0.25, 0.6073], ["V", "2e", 0.6891, 0.25, 0.1613], ["S", "2e", 0.1205, 0.25, 0.862], ["S", "2e", 0.5291, 0.25, 0.866], ["S", "2e", 0.7758, 0.25, 0.449]], "relaxed_in": "r²SCAN", "starting_structure": "a calculated one from the Alexandria database"}, "values": {"band_gap_eV": 1.18, "gap_type": "between opposite spins", "valence_top_at": "Γ", "conduction_bottom_at": "zone-boundary point k = (0.5, 0, 0)", "least_direct_gap_eV": 1.63, "least_direct_gap_at": "near k = (0.25, 0.08, 0.33)"}, "ground_state": {"method": "r²SCAN", "program": "dft", "energy_above_hull_meV_per_atom": 43, "band_gap_eV": 0.0, "magnetic_order": "ferrimagnetic", "kind_of_order_is_decided_in_this_method": false}, "notes_on_the_results": {"notes": ["The valence top is in the majority spin, and the conduction bottom in the other.", "The structure was relaxed as a metal's, since r²SCAN leaves it no gap.", "The remaining notes are on the crystal's structure and ground state.", "The magnetic order is undecided, since the lowest states are too close to rank with confidence.", "The ground state's bands, in r²SCAN, touch or overlap only slightly, and that functional can close a real gap."]}, "run_times": {"this_property": ["HSE06 single point with band energies (12 atoms, 72 k-points, bands at 10 k-points, spin-polarised): 46 s on 16 vCPUs (AMD EPYC)."]}}